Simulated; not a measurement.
{"formula": "K2AuAs", "space_group": "Cmcm", "property": "relaxed structure and formation energy", "method": {"name": "r²SCAN+rVV10", "program": "dft"}, "notes": ["A learned potential took the relaxation's first steps, and DFT finished it. No distortion of lower symmetry was looked for, except any that an order of spins or orbitals brings, so the crystal may be unstable against one.", "The values with spin–orbit coupling rest on a further run, with no atom moved. All the others leave it out.", "The hull is built from a list of measured and predicted phases of these elements, in the same method. Most of those were relaxed by a learned potential and then loosely by DFT, which in a few left the potential's cell as it was.", "In our tests the cohesive energies of 22 transition metals missed by 0.4 eV per atom on average, and a compound carries its elements' errors in proportion.", "The formation energy is relative to bcc K, fcc Au and grey As.", "Our list of phases has no other structure of this formula, so none was compared.", "The gap in r²SCAN+rVV10 is typically 20 to 30% too narrow, by our tests.", "With spin–orbit coupling a gap in r²SCAN+rVV10 is usually too narrow, so it needn't be nearer the real one than the gap without."], "structure": {"cell": {"a": 9.845, "b": 7.572, "c": 6.14}, "sites": [["K", "8g", 0.172, 0.3485, 0.25], ["Au", "4a", 0, 0, 0], ["As", "4c", 0, 0.7389, 0.25]], "relaxed_in": "r²SCAN+rVV10", "before_relaxation": {"source": "a calculated one, made by putting other elements into a structure from the Materials Project or the Crystallography Open Database and relaxing it with the learned potential PET-OMat", "space_group": "Cmcm", "cell": {"a": 10.145, "b": 7.564, "c": 6.452}, "sites": [["K", "8g", 0.174, 0.3476, 0.25], ["Au", "4a", 0, 0, 0], ["As", "4c", 0, 0.7436, 0.25]]}}, "values": {"formation_energy_eV_per_atom": -0.603, "energy_above_hull_meV_per_atom": 0, "cohesive_energy_eV_per_atom": 2.78, "band_gap_eV": 1.21, "gap_is_direct": false, "least_direct_gap_eV": 1.22, "density_g_per_cm3": 5.08, "volume_Å3_per_atom": 28.61, "magnetic_order": "none", "formation_energy_with_spin_orbit_eV_per_atom": -0.599, "band_gap_with_spin_orbit_eV": 1.1, "least_direct_gap_with_spin_orbit_eV": 1.11, "dimensions_of_bonding": 3, "is_polar": false, "nearest_neighbours_Å": {"Au–As": 2.5, "K–As": 3.33}, "neighbours": {"K": "4 As (1 at 3.33, 1 at 3.41 and 2 at 3.57 Å), 1 K at 3.39 Å and 2 Au at 3.49 Å [KAs₄, with angles of 86, 114, 119 and 134°]", "Au": "2 As at 2.50 Å (180° apart) and 2 Au at 3.07 Å", "As": "2 Au at 2.50 Å (76° apart) and 8 K (2 at 3.33, 2 at 3.41 and 4 at 3.57 Å)"}, "lowest_mixture_of_other_formulas": [{"formula": "K3Au3As2", "space_group": "R-3m", "share_of_atoms": 0.5, "formation_energy_eV_per_atom": -0.541, "structure_is_by_analogy": true}, {"formula": "K5AuAs2", "space_group": "P6_3/mmc", "share_of_atoms": 0.5, "formation_energy_eV_per_atom": -0.55, "structure_is_from": "the Materials Project"}], "energy_above_that_mixture_meV_per_atom": -58}, "notes_on_the_results": {"notes": ["The relaxed crystal is itself among the listed phases, one built by analogy.", "No moments survive from a start with parallel spins.", "The band gap is indirect, from the zone-boundary point k = (1, 0, 0) to Γ. The least direct gap lies at Γ. Here k is in the reciprocal axes of the conventional cell."], "on_the_method": {"known_error": "On compounds with a large volume per atom in our tests, it missed measured formation enthalpies by 0.06 eV per atom and volumes by 1.7% on average. Its competing phases and elements may have used any of our builds. Put on one zero, their energies agreed within 0.13 meV per atom in nine of ten, but about one magnetic run in fifty ended in another state."}}, "run_times": {"relaxation_and_ground_state": ["r²SCAN+rVV10 single point, 3 runs (8 atoms): from 7 s (32 k-points) to 17 s (150 k-points) on 4 vCPUs (Intel Xeon), summing to 38 s.", "r²SCAN+rVV10 relaxation (8 atoms, 36 k-points, 6 steps): 13 s on 4 vCPUs (Intel Xeon).", "r²SCAN+rVV10 single point with band energies, 2 runs (8 atoms, 36 k-points): 10 s (bands at 8 k-points) and 17 s (bands at 70 k-points) on 4 vCPUs (Intel Xeon).", "r²SCAN+rVV10+SOC single point with band energies, 2 runs (8 atoms, 32 k-points): 9 s (bands at 11 k-points) and 13 s (with a search for the band edges over many further k-points) on 16 vCPUs (Intel Xeon).", "Together these used 11 vCPU-minutes."]}}